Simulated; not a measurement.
{"formula": "CrTiMoO6", "space_group": "P4_2nm", "property": "magnetic ordering temperature, exchange couplings and magnons", "method": {"name": "r²SCAN+U (U = 1 eV on Cr, 1.4 eV on Ti and 2.7 eV on Mo) fit to collinear orders' energies, with a classical Monte Carlo", "program": "The DFT code and UppASD 6.0.2", "known_error": "On oxides and fluorides with a U it was mostly too low, and came within a quarter of the measured ordering temperature for 7 of 9 in our first test but only 1 of 11 in a second, where it gave 0.1 to 2 times the measured one, and it was far too high for a ferromagnetic iodide."}, "notes": ["The couplings are from the energies of collinear orders, with the relaxed crystal held. 21 runs were made, in cells of up to 36 atoms. The k-meshes have 24 to 75 points.", "The Curie–Weiss temperature is much rougher than an ordering temperature, and can have the wrong sign where couplings compete.", "A coupling's neighbours are the number of such pairs that an atom of its first site has, on average.", "With a U the couplings and magnons may still be too strong. Classical spins order too low, which can hide that in the temperature.", "The remaining notes are on the crystal's structure and ground state.", "The gap in r²SCAN+U may be too narrow, but a U on Mo or W can also open a gap in a crystal that is really a metal.", "r²SCAN+U can choose the wrong magnetic order, or give one to a crystal that really has none."], "structure": {"cell": {"a": 4.568, "c": 9.087}, "sites": [["Cr", "2a", 0, 0, 0], ["Ti", "2a", 0, 0, 0.3379], ["Mo", "2a", 0, 0, 0.667], ["O", "4c", 0.1961, 0.1961, 0.4954], ["O", "4c", 0.1963, 0.1963, 0.8331], ["O", "4c", 0.2014, 0.2014, 0.1662]], "relaxed_in": "r²SCAN+U (U = 1 eV on Cr, 1.4 eV on Ti and 2.7 eV on Mo)", "starting_structure": "a calculated one from the Alexandria database"}, "values": {"curie_temperature_K": 117, "mean_field_temperature_K": 180, "curie_weiss_temperature_K": 110, "model_keeps_the_order": true, "magnon_bandwidth_meV": 131, "spin_wave_stiffness_meV_Å2": 79, "exchange_stiffness_pJ_per_m": 1.3, "mean_spins_with_what_they_induce_μB": {"Cr": 3.0, "Mo": 1.0}, "chief_couplings": [{"pair": "Cr–Mo", "distance_Å": 3.03, "neighbours": 1, "J_meV": 12.6}, {"pair": "Cr–Mo", "distance_Å": 3.57, "neighbours": 2, "J_meV": 11.7}, {"pair": "Cr–Mo", "distance_Å": 3.57, "neighbours": 2, "J_meV": 5.7}, {"pair": "Cr–Mo", "distance_Å": 5.48, "neighbours": 4, "J_meV": 0.5}, {"pair": "Cr–Mo", "distance_Å": 6.06, "neighbours": 1, "J_meV": -0.7}, {"pair": "Cr–Mo", "distance_Å": 7.13, "neighbours": 2, "J_meV": 0.16}, {"pair": "Cr–Cr", "distance_Å": 4.57, "neighbours": 4, "J_meV": 0.7}, {"pair": "Cr–Cr", "distance_Å": 5.57, "neighbours": 4, "J_meV": -0.44}, {"pair": "Cr–Cr", "distance_Å": 5.57, "neighbours": 4, "J_meV": 0.12}, {"pair": "Cr–Cr", "distance_Å": 6.46, "neighbours": 2, "J_meV": -1.0}, {"pair": "Mo–Mo", "distance_Å": 4.57, "neighbours": 4, "J_meV": -0.02}, {"pair": "Mo–Mo", "distance_Å": 5.57, "neighbours": 4, "J_meV": 0.12}, {"pair": "Mo–Mo", "distance_Å": 5.57, "neighbours": 4, "J_meV": 0.08}, {"pair": "Mo–Mo", "distance_Å": 6.46, "neighbours": 2, "J_meV": -2.8}]}, "ground_state": {"method": "r²SCAN+U", "program": "dft", "energy_above_hull_meV_per_atom": 10, "magnetic_order": "ferromagnetic"}, "notes_on_the_results": {"notes": ["They are fitted to E = −Σ J e·e over pairs of unit vectors, so a positive J favours parallel spins. There are 14 couplings, out to 7.1 Å, which take in those of longer bonds. The fit has no separate term for 2 bonds within that reach. The fit misses the energies by 0.02 meV per spin, where those energies span 49 meV per spin.", "All of one atom's couplings add up to: Cr +48.6, Mo +44.4 meV.", "In the model this order is stable against every small turn, so no spiral, canting or other order lies lower.", "The magnons are from linear spin-wave theory without anisotropy. Their stiffness is the geometric mean of three principal values that run from 72 to 94 meV Å².", "With the same couplings, quantum spins that all had one S would have mean-field and Curie–Weiss temperatures (S + 1)/S times as large as these classical ones. But the model's moments differ in size, and if the real spins do too, no such factor holds."]}, "run_times": {"this_property": ["r²SCAN+U single point, 14 runs (spin-polarised): from 24 s (18 atoms, 75 k-points) to 68 s (36 atoms, 24 k-points) on 4 vCPUs (AMD EPYC), summing to 12 min.", "r²SCAN+U single point, 7 runs (36 atoms, spin-polarised): from 23 s (32 k-points) to 38 s (24 k-points) on 16 vCPUs (AMD EPYC), summing to 3.1 min.", "UppASD, classical Heisenberg Monte Carlo temperature scan with the model's ground state and spin waves (4 spins and 52 couplings per cell, supercells of some thousands of spins): 16 s on 16 vCPUs (Intel Xeon).", "Together these used 1.7 vCPU-hours."]}}